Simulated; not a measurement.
{"formula": "Ba2LaSbO6", "space_group": "Pn-3", "property": "band gap under pressure", "method": {"name": "r²SCAN, from cells of slightly less and more volume with the shape and atoms relaxed, at 0 K", "program": "dft", "known_error": "In our tests of r²SCAN on nine mostly stiff crystals without moments, the gap's dE/d ln V was on average 1.0 eV from the measured one and its dE/dP 7 meV per GPa, though a soft crystal's error per GPa can be many times that."}, "notes": ["The slopes leave out spin–orbit coupling, which can change them.", "The remaining notes are on the crystal's structure and ground state.", "The gap in r²SCAN is typically 20 to 30% too narrow, by our tests."], "caution": "Some of these results are doubtful; see the notes after them.", "structure": {"origin_choice": 2, "cell": {"a": 8.659}, "sites": [["Ba", "2a", 0.25, 0.25, 0.25], ["Ba", "6d", 0.25, 0.75, 0.75], ["La", "4b", 0, 0, 0], ["Sb", "4c", 0.5, 0.5, 0.5], ["O", "24h", 0.0165, 0.518, 0.7709]], "relaxed_in": "r²SCAN", "starting_structure": "a calculated one from the Materials Project"}, "values": {"gap_slope_with_pressure_meV_per_GPa": 79.0, "gap_slope_with_log_volume_eV": -10.2, "least_direct_gap_slope_with_log_volume_eV": -10.2, "hydrostatic_bulk_modulus_GPa": 129}, "ground_state": {"method": "r²SCAN", "program": "dft", "energy_above_hull_meV_per_atom": 7, "band_gap_eV": 4.92, "band_gap_with_spin_orbit_eV": 4.93, "magnetic_order": "none"}, "notes_on_the_results": {"notes": ["With 2% less and more volume (steps of 0.02 in ln V), and the shape and atoms relaxed, the pressure changes by +2.70 and −2.47 GPa, which is a bulk modulus of 129 GPa.", "The r²SCAN gap changes by +206 meV when squeezed and by −202 meV when stretched, so dE/d ln V is −10.21 eV and dE/dP is 79.0 meV per GPa.", "The gap stays direct, so the least direct gap has nearly the same slope.", "A small strain leads to a lower energy, so the structure may be unstable, and these results are for it with its symmetry kept.", "The remaining notes are on the crystal's structure and ground state.", "The crystal lies 7 meV per atom above another structure of this formula, one from the Materials Project in space group R-3."]}, "run_times": {"this_property": ["r²SCAN relaxation in a fixed cell, 3 runs (40 atoms, 54 k-points): from 8 s (1 step) to 42 s (4 steps) on 16 vCPUs, summing to 71 s.", "r²SCAN single point with band energies, 3 runs (40 atoms, 3×3×3 k-mesh, bands at 6 k-points): 11 to 15 s each on 16 vCPUs (Intel Xeon), summing to 40 s.", "Together these used 30 vCPU-minutes."]}}